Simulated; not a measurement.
{"formula": "Ca2Ta2O7", "space_group": "C2", "property": "the electronic and static permittivities, Born charges and optical vibrations at Γ", "method": {"name": "the dielectric response, starting from the crystal as relaxed in revPBE", "program": "our DFT code", "run_in": "revPBE", "as_run": ["Our DFT code calculated the response to a field and the vibrations at Γ by perturbation theory in revPBE, for the relaxed crystal."], "by_quantity": ["birefringence: revPBE, of the electrons alone, at long wavelengths; in size", "refractive index: revPBE, of the electrons alone, at long wavelengths"], "in_general": "Perturbation theory gives the electronic permittivity and, except in most magnets, the Born charges. Where it can't take the ground state's functional, another stands in. Harmonic vibrations give the ions' part. Against measurements, r²SCAN's electronic permittivity was typically 5% off (HSE06's 2%), at worst 31% high or 66% low, and the top frequency 3%. Across 120 crystals, r²SCAN's static permittivity was typically 4% off below 20, and 21% above. Our DFT code gives the electrons' response and force constants. A repeat uses VASP. Our own scripts take slopes where runs give only forces or Berry phases, impose symmetry and sum rules, find the modes, and apply Gonze and Lee's formulas."}, "notes": ["Our DFT code calculated the response to a field and the vibrations at Γ by perturbation theory in revPBE, for the relaxed crystal."], "caution": "Some of these results are doubtful; see the notes after them.", "structure": {"cell": {"a": 12.908, "b": 7.498, "c": 43.241, "beta": 95.69}, "sites": [["Ca", "2a", 0, -0.0089, 0], ["Ca", "2b", 0, 0, 0.5], ["Ca", "4c", 0.031, 0.2995, 0.3573], ["Ca", "4c", 0.0695, 0.7882, 0.9274], ["Ca", "4c", 0.0745, 0.0383, 0.7148], ["Ca", "4c", 0.0847, 0.75, 0.5744], ["Ca", "4c", 0.0976, 0.2567, 0.5698], ["Ca", "4c", 0.1297, 0.5481, 0.8541], ["Ca", "4c", 0.118, 0.2732, 0.1386], ["Ca", "4c", 0.1344, 0.7643, 0.1371], ["Ca", "4c", 0.1624, 0.4899, 0.4316], ["Ca", "4c", 0.1704, 0.7642, 0.2859], ["Ca", "4c", 0.1819, 0.2637, 0.7878], ["Ca", "4c", 0.1945, 0.259, 0.2929], ["Ca", "4c", 0.2489, 0.2344, 0.0019], ["Ta", "2a", 0, 0.5345, 0], ["Ta", "2b", 0, 0.506, 0.5], ["Ta", "4c", 0.0383, 0.7759, 0.3548], ["Ta", "4c", 0.0615, 0.2608, 0.9309], ["Ta", "4c", 0.0601, 0.5272, 0.2103], ["Ta", "4c", 0.0659, 0.0277, 0.219], ["Ta", "4c", 0.0705, 0.4991, 0.7163], ["Ta", "4c", 0.1156, 0.017, 0.8556], ["Ta", "4c", 0.1328, 0.0276, 0.428], ["Ta", "4c", 0.187, 0.7773, 0.7838], ["Ta", "4c", 0.188, 0.0076, 0.0701], ["Ta", "4c", 0.1899, 0.5078, 0.0718], ["Ta", "4c", 0.2119, 0.0204, 0.6421], ["Ta", "4c", 0.2102, 0.5214, 0.6411], ["Ta", "4c", 0.2478, 0.7622, 0.4979], ["O", "4c", 0.0038, 0.7083, 0.3115], ["O", "4c", 0.0045, 0.5093, 0.4536], ["O", "4c", 0.0077, 0.0051, 0.4494], ["O", "4c", 0.0131, 0.313, 0.3053], ["O", "4c", 0.0137, 0.0295, 0.1711], ["O", "4c", 0.0206, 0.279, 0.2163], ["O", "4c", 0.0358, 0.0544, 0.0619], ["O", "4c", 0.0417, 0.557, 0.258], ["O", "4c", 0.056, 0.4143, 0.0846], ["O", "4c", 0.0559, 0.1755, 0.8861], ["O", "4c", 0.0589, 0.7991, 0.8758], ["O", "4c", 0.0616, 0.9732, 0.6493], ["O", "4c", 0.0614, 0.3184, 0.9752], ["O", "4c", 0.0611, 0.5163, 0.1656], ["O", "4c", 0.0656, 0.7168, 0.9775], ["O", "4c", 0.0649, 0.6019, 0.6288], ["O", "4c", 0.0703, 0.2344, 0.4071], ["O", "4c", 0.072, 0.8337, 0.4006], ["O", "4c", 0.0824, 0.9735, 0.7738], ["O", "4c", 0.0921, 0.5801, 0.7963], ["O", "4c", 0.0984, 0.028, 0.2638], ["O", "4c", 0.1028, 0.3056, 0.5084], ["O", "4c", 0.1029, 0.7074, 0.5051], ["O", "4c", 0.1142, 0.7787, 0.2132], ["O", "4c", 0.1347, 0.5137, 0.0267], ["O", "4c", 0.1406, 0.7529, 0.079], ["O", "4c", 0.1404, 0.5744, 0.3621], ["O", "4c", 0.1486, 0.9338, 0.3427], ["O", "4c", 0.1594, 0.4482, 0.9229], ["O", "4c", 0.1596, 0.2716, 0.6353], ["O", "4c", 0.1567, 0.315, 0.7364], ["O", "4c", 0.1614, 0.7117, 0.7391], ["O", "4c", 0.1747, 0.0807, 0.9421], ["O", "4c", 0.1804, 0.5212, 0.6857], ["O", "4c", 0.1841, 0.9724, 0.0241], ["O", "4c", 0.1862, 0.2329, 0.8396], ["O", "4c", 0.1869, 0.9866, 0.5962], ["O", "4c", 0.191, 0.8401, 0.8295], ["O", "4c", 0.1948, 0.0392, 0.1166], ["O", "4c", 0.2026, 0.0999, 0.207], ["O", "4c", 0.2085, 0.4603, 0.2228], ["O", "4c", 0.2096, 0.1989, 0.4572], ["O", "4c", 0.2118, 0.8147, 0.4535], ["O", "4c", 0.2277, 0.0062, 0.5139], ["O", "4c", 0.2336, 0.0379, 0.6891], ["O", "4c", 0.2349, 0.2673, 0.3513], ["O", "4c", 0.2344, 0.5307, 0.5965], ["O", "4c", 0.2362, 0.2554, 0.0631], ["O", "4c", 0.2429, 0.4903, 0.1154]], "relaxed_in": "revPBE", "starting_structure": "a measured one from the Crystallography Open Database"}, "values": {"electronic_permittivity": 4.59, "static_permittivity": null, "refractive_index": 2.142, "birefringence": 0.02, "lowest_optical_vibration_at_Γ_in_cm⁻¹": -28, "highest_vibration_at_Γ_without_the_longitudinal_shift_in_cm⁻¹": 879, "highest_vibration_at_Γ_with_the_longitudinal_shift_in_cm⁻¹": 880}, "notes_on_the_results": {"notes": ["Electronic permittivity ε∞, with the ions held: 4.61 along b, and from 4.54 to 4.62 in the plane of a and c, with a mean of 4.59. Well below the gap and above the vibrations, the mean gives a refractive index of 2.142, and the birefringence is 0.020.", "Born charges in e, as means over directions, with their range over an element's sites: Ca +2.54 to +2.67, Ta +6.48 to +7.50, O −3.05 to −2.38.", "The static permittivity is too unsure to count as a result. A polar vibration, at 28i cm⁻¹, is too near zero to tell whether the crystal would distort, since for such a vibration a real frequency under 60 cm⁻¹ can't be told from an imaginary one. From the electrons and the real vibrations alone, the static permittivity would be 99.0 along b, and from 60.7 to 79.9 in the plane of a and c, with a mean of 79.8.", "Optical vibrations at Γ, without the longitudinal shift, run from 28i to 879 cm⁻¹, and number 459. The lowest one's kinetic energy is 84% Ca, and the highest one's 100% O. With the field that a long polar wave brings, the highest frequency in any direction is 880 cm⁻¹.", "By site, the lowest vibration's kinetic energy is 81% Ca2."], "on_the_method": {"caveats": ["The static permittivity is too unsure to count as a result. A polar vibration, at 28i cm⁻¹, is too near zero to tell whether the crystal would distort, since for such a vibration a real frequency under 60 cm⁻¹ can't be told from an imaginary one."]}}, "run_times": {"this_calculation": ["Our DFT code, revPBE DFPT Γ-point phonons, permittivity and Born charges with their ground state (154 atoms, 9 k-points, further k-points of its own for the field's response): 6.6 h on 16 vCPUs (AMD EPYC)."]}}